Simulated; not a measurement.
{"formula": "C13H15NO3", "space_group": "Cc", "property": "spin–orbit splittings at the band edges", "method": {"name": "r²SCAN with spin–orbit coupling", "program": "dft", "known_error": "In our tests on 11 semiconductors with no atom heavier than tellurium, r²SCAN's split-off energies were typically 5% under the measured ones (in Carrier and Wei, arXiv:cond-mat/0403409), while its gaps are usually too narrow, and its spin splittings have had only one test against measurement (Sakano et al., arXiv:1205.3005)."}, "notes": ["The bands, and so the gap, were made self-consistent with spin–orbit coupling, with no atom moved.", "Coordinates of k are in the reciprocal axes of the conventional cell.", "The remaining notes are on the crystal's structure and ground state.", "In a crystal of molecules, the gap in r²SCAN+rVV10 was typically 35 to 45% narrower than by G₀W₀ in our tests."], "structure": {"cell": {"a": 12.489, "b": 12.255, "c": 7.328, "beta": 87.96}, "sites": [["C", "4a", 0, 0.0422, 0], ["C", "4a", 0.0328, 0.337, 0.0301], ["C", "4a", 0.0493, 0.2257, 0.0612], ["C", "4a", 0.087, 0.413, 0.1323], ["C", "4a", 0.1192, 0.1919, 0.1945], ["C", "4a", 0.1563, 0.3803, 0.2664], ["C", "4a", 0.1723, 0.2693, 0.2981], ["C", "4a", 0.1875, 0.2335, 0.6333], ["C", "4a", 0.2454, 0.2336, 0.4453], ["C", "4a", 0.2919, 0.1182, 0.8456], ["C", "4a", 0.3177, 0.3049, 0.8524], ["C", "4a", 0.3744, 0.1364, -0.012], ["C", "4a", 0.3907, 0.2599, -0.0059], ["H", "4a", 0.0801, 0.0097, 0.9684], ["H", "4a", 0.076, 0.4994, 0.1063], ["H", "4a", 0.1346, 0.1061, 0.2173], ["H", "4a", 0.1285, 0.168, 0.6453], ["H", "4a", 0.1477, 0.3117, 0.6589], ["H", "4a", 0.1999, 0.4408, 0.3422], ["H", "4a", 0.2758, 0.1514, 0.4178], ["H", "4a", 0.3133, 0.2895, 0.4513], ["H", "4a", 0.3443, 0.1004, 0.1162], ["H", "4a", 0.3694, 0.2967, 0.1261], ["H", "4a", 0.4471, 0.0925, 0.945], ["H", "4a", 0.4403, 0.4976, 0.4186], ["H", "4a", 0.4726, 0.2843, 0.9573], ["H", "4a", 0.4785, 0.4702, 0.644], ["H", "4a", 0.4787, 0.1382, 0.4252], ["O", "4a", -0.0049, 0.1556, 0.9548], ["O", "4a", 0.2553, 0.0318, 0.795], ["O", "4a", 0.3067, 0.3989, 0.805], ["N", "4a", 0.2627, 0.2184, 0.7774]], "relaxed_in": "r²SCAN+rVV10", "starting_structure": "a measured one from the Crystallography Open Database"}, "values": {"r²SCAN_gap_without_the_coupling_eV": 3.94, "r²SCAN_gap_with_the_coupling_eV": 3.94, "valence_top_at": "zone-boundary point k = (1, 0, 0)", "conduction_bottom_at": "near k = (0.67, 0, 0.17)", "valence_spin_splitting_meV": 0, "valence_spin_splitting_coefficient_α_eV_Å": "under 0.05", "conduction_spin_splitting_meV": 0}, "ground_state": {"method": "r²SCAN+rVV10", "program": "dft", "energy_above_hull_meV_per_atom": 159, "magnetic_order": "none"}, "notes_on_the_results": {"notes": ["Without the coupling, neither edge is a threefold level that lies clear of the other bands, so no split-off energy is given.", "Spins at the valence edge: the band's two branches lie within 1 meV of each other. Near the zone-boundary point k = (1, 0, 0) they have no splitting that is linear in k, or one with a coefficient under 0.05 eV Å.", "Spins at the conduction edge: the band's two branches lie within 1 meV of each other. The edge is a valley away from the k-points at which time reversal makes them meet, so it has no linear coefficient.", "The remaining notes are on the crystal's structure and ground state.", "Its volume ends 7% smaller than in the measured structure from which it began. The calculation leaves out thermal and zero-point expansion."]}, "run_times": {"this_property": ["r²SCAN single point, 2 runs (64 atoms): 10 s (16 k-points) and 29 s (75 k-points) on 16 vCPUs (Intel Xeon).", "r²SCAN single point with band energies, 2 runs (64 atoms, 16 k-points): 31 s (bands at 52 k-points) and 33 s (bands at 16 k-points) on 16 vCPUs (Intel Xeon).", "r²SCAN+SOC single point with band energies (64 atoms, 16 k-points, with a search for the band edges over many further k-points): 3.7 min on 16 vCPUs (Intel Xeon).", "Together these used 86 vCPU-minutes."]}}